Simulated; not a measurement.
{"formula": "In2TiO5", "space_group": "Pnma", "property": "thermal expansion", "method": {"name": "the quasi-harmonic approximation to first order (Grüneisen's relation), by finite displacements in r²SCAN", "program": "The DFT code for the forces and stresses, with our own scripts for the phonons and their sums", "known_error": "In our test of r²SCAN on 31 insulators without moments, mostly simple and all bonded in three dimensions, the mean coefficient near 300 K was typically 9% from the measured one, and nine in ten were within 20%, while the seven whose axes were compared, all uniaxial, were typically 1 × 10⁻⁶/K off along an axis and 4 at worst, which a crystal that expands more may exceed."}, "notes": ["The phonons are frozen waves at 2 special wavevectors, in supercells of up to 64 atoms, with the crystal pulled and pushed by up to 0.8%.", "The modes and the stiffness are kept as at 0 K, so above 300 K a real crystal's coefficient usually rises further than these do.", "The full quasi-harmonic approximation, which lets the crystal soften as it swells and here, as a simplification, takes each frequency as a straight line in the strain, tends to overshoot in insulators.", "The listed modes are at the volume of 0 K, and their Grüneisen parameters are for pressure from all sides. A single mode's is less sure than a group's, above all at a low frequency.", "Left out are defects, melting and other changes of phase, and any anharmonicity beyond the modes' shift with strain.", "A mean coefficient is over the directions, and at one temperature unless a range is named. The bulk moduli are Reuss's bound. Those at 0 and 300 K are the static lattice's at those temperatures' volumes, so they have only the softening that comes from swelling. The modes are grouped by frequency, and their Grüneisen parameters are weighted by heat capacity. Those, the thermal pressures and any compliances are at the volume of 0 K with zero-point motion, and the mean coefficient is the thermal pressure over three times the modulus there.", "Wavevectors q are in the reciprocal axes of the conventional cell.", "The remaining notes are on the crystal's structure and ground state.", "The gap in r²SCAN is typically 20 to 30% too narrow, by our tests."], "structure": {"cell": {"a": 7.277, "b": 3.5, "c": 14.955}, "sites": [["In", "4c", 0.0999, 0.25, 0.0835], ["In", "4c", 0.1725, 0.25, 0.7395], ["Ti", "4c", 0.1088, 0.25, 0.4222], ["O", "4c", 0.2411, 0.25, 0.3195], ["O", "4c", 0.3464, 0.25, 0.4957], ["O", "4c", 0.3714, 0.25, 0.1487], ["O", "4c", 0.4264, 0.25, 0.9545], ["O", "4c", 0.4391, 0.25, 0.6756]], "relaxed_in": "r²SCAN", "starting_structure": "a calculated one from the Materials Project"}, "values": {"mean_linear_expansion_at_300_K_1e-6_per_K": 6.5, "expansion_by_axis_at_300_K_1e-6_per_K": {"a": 6.4, "b": 4.5, "c": 8.5}, "thermal_pressure_by_axis_at_300_K_MPa_per_K": {"a": 3.1, "b": 3.6, "c": 3.6}, "compliances_at_0_K_per_TPa": {"S11": 5.42, "S22": 4.44, "S33": 5.21, "S12": -1.67, "S13": -1.27, "S23": -1.75}, "mean_linear_expansion_by_temperature_1e-6_per_K": {"100 K": 2.2, "200 K": 5.0, "300 K": 6.5, "400 K": 7.2, "500 K": 7.6, "700 K": 8.0, "1000 K": 8.2, "1300 K": 8.3}, "mean_linear_expansion_from_300_to_1000_K_1e-6_per_K": 7.8, "fully_quasi_harmonic_expansion_at_300_K_1e-6_per_K": 6.7, "mean_gruneisen_parameter_at_300_K": 1.27, "mean_frequency_by_third_of_the_modes_cm-1": {"lowest": 141, "middle": 325, "highest": 568}, "gruneisen_parameter_by_third_of_the_modes": {"lowest": 0.9, "middle": 1.6, "highest": 1.4}, "part_of_mean_expansion_by_third_of_the_modes_1e-6_per_K": {"lowest": 1.9, "middle": 2.8, "highest": 1.7}, "thermal_pressure_at_300_K_MPa_per_K": 3.4, "zero_point_swelling_percent_of_volume": 0.66, "volume_at_300_K_Å3_per_atom": 12.02, "density_at_300_K_g_per_cm3": 6.17, "static_bulk_modulus_GPa": 180, "bulk_modulus_at_0_K_GPa": 176, "bulk_modulus_at_300_K_GPa": 174, "heat_capacity_at_constant_pressure_at_300_K_J_per_K_mol_atoms": 19.6, "specific_heat_at_300_K_J_per_g_K": 0.439, "calculated_wavevectors": [{"at": "q = (0, 0, 1/2)", "percent_of_zone": 50.0, "modes_as_cm-1_and_gruneisen_parameter": [[39, 0.9], [39, 0.9], [40, 1.5], [40, 1.5], [71, 1.5], [71, 1.5], [90, -0.1], [90, -0.1], [94, 0.8], [94, 0.8], [103, 0.9], [103, 0.9], [109, 1.5], [109, 1.5], [130, 1.3], [130, 1.3], [131, 0.5], [131, 0.5], [135, 0.7], [135, 0.7], [155, 0.8], [155, 0.8], [159, 1.6], [159, 1.6], [167, -0.4], [167, -0.4], [173, 1.1], [173, 1.1], [203, 0.72], [203, 0.72], [215, 1.25], [215, 1.25], [217, 1.43], [217, 1.43], [232, 0.63], [232, 0.63], [245, 1.8], [245, 1.8], [266, 2.28], [266, 2.28], [287, 1.79], [287, 1.79], [297, 1.7], [297, 1.7], [299, 2.02], [299, 2.02], [312, 1.87], [312, 1.87], [322, 1.83], [322, 1.83], [343, 1.53], [343, 1.53], [351, 1.75], [351, 1.75], [354, 1.41], [354, 1.41], [373, 1.77], [373, 1.77], [376, 1.6], [376, 1.6], [385, 1.63], [385, 1.63], [396, 1.52], [396, 1.52], [405, 1.61], [405, 1.61], [416, 1.47], [416, 1.47], [431, 1.69], [431, 1.69], [454, 1.44], [454, 1.44], [458, 1.19], [458, 1.19], [480, 1.33], [480, 1.33], [511, 1.46], [511, 1.46], [518, 1.02], [518, 1.02], [552, 1.72], [552, 1.72], [583, 1.52], [583, 1.52], [591, 1.55], [591, 1.55], [600, 1.96], [600, 1.96], [614, 1.63], [614, 1.63], [715, 1.74], [715, 1.74], [776, 0.75], [776, 0.75], [803, 0.67], [803, 0.67]]}, {"at": "q = (0, 1/2, 1/2)", "percent_of_zone": 50.0, "modes_as_cm-1_and_gruneisen_parameter": [[80, -1.3], [80, -1.3], [83, -0.1], [83, -0.1], [92, -0.6], [92, -0.6], [110, 0.1], [110, 0.1], [130, 1.3], [130, 1.3], [135, 1.7], [135, 1.7], [145, 2.5], [145, 2.5], [145, 1.3], [145, 1.3], [151, 1.9], [151, 1.9], [164, 1.3], [164, 1.3], [182, 1.27], [182, 1.27], [204, 0.76], [204, 0.76], [210, 1.14], [210, 1.14], [219, 1.46], [219, 1.46], [221, 0.66], [221, 0.66], [232, 2.34], [232, 2.34], [233, 0.65], [233, 0.65], [243, 1.13], [243, 1.13], [263, 1.35], [263, 1.35], [276, 1.17], [276, 1.17], [294, 2.0], [294, 2.0], [295, 1.72], [295, 1.72], [328, 1.2], [328, 1.2], [334, 1.62], [334, 1.62], [357, 1.58], [357, 1.58], [361, 1.57], [361, 1.57], [374, 1.74], [374, 1.74], [380, 1.29], [380, 1.29], [385, 1.58], [385, 1.58], [391, 1.62], [391, 1.62], [406, 1.53], [406, 1.53], [410, 1.46], [410, 1.46], [428, 1.3], [428, 1.3], [459, 1.56], [459, 1.56], [462, 1.54], [462, 1.54], [471, 1.3], [471, 1.3], [484, 1.64], [484, 1.64], [496, 1.56], [496, 1.56], [510, 1.48], [510, 1.48], [527, 1.63], [527, 1.63], [550, 2.02], [550, 2.02], [560, 1.71], [560, 1.71], [575, 0.73], [575, 0.73], [576, 0.79], [576, 0.79], [684, 0.9], [684, 0.9], [691, 0.94], [691, 0.94], [889, 0.98], [889, 0.98], [890, 0.98], [890, 0.98]]}]}, "measured": ["Measured: density 6.25 g/cm³ (measured density)."], "ground_state": {"method": "r²SCAN", "program": "dft", "energy_above_hull_meV_per_atom": 0, "magnetic_order": "none"}, "notes_on_the_results": {"notes": ["As a check, a set that samples the zone more coarsely (one special wavevector, in a supercell of 64 atoms) gives a mean coefficient of 6.2 × 10⁻⁶/K and a mean Grüneisen parameter of 1.23, both at 300 K. Along an axis the two sets' coefficients differ by up to 0.8 × 10⁻⁶/K. Both sets were chosen by the learned potentials PET-OMAD and PET-MAD, which give 6.6 and 6.5 × 10⁻⁶/K for the mean coefficient at 300 K, on structures that the potentials relaxed and DFT didn't.", "In the coarser set of wavevectors, the Grüneisen parameters of the groups of modes differ by up to 0.06, and their mean frequencies by up to 11%.", "Modes with a negative Grüneisen parameter cancel 3% of what the rest adds to the mean coefficient. In the coarser set that share is 4%.", "In DFT the crystal has no imaginary mode at the wavevectors that were calculated for these numbers, near the volume that zero-point motion gives it. It is stable throughout the zone in the learned potentials PET-OMAD, PET-MAD and PET-OMat, on structures that the potentials relaxed and DFT didn't.", "A separate calculation of its harmonic spectrum, by frozen waves, found no imaginary mode at its own wavevectors."]}, "run_times": {"this_property": ["The learned potential PET-OMAD, relaxation, and quasi-harmonic phonons in supercells (32-atom unit cell): 4.0 min on 16 vCPUs (AMD EPYC).", "The learned potential PET-MAD, relaxation, and quasi-harmonic phonons in supercells (32-atom unit cell): 6.2 min on 16 vCPUs (AMD EPYC).", "The learned potential PET-OMat, relaxation, and quasi-harmonic phonons in supercells (32-atom unit cell): 4.7 min on 16 vCPUs (AMD EPYC).", "r²SCAN single point, 48 runs (32 atoms, 72 k-points): 28 to 39 s each on 4 vCPUs (AMD EPYC), summing to 27 min.", "r²SCAN single point, 240 runs (64 atoms): from 20 s (24 k-points) to 60 s (28 k-points) on 16 vCPUs, summing to 2.3 h.", "Together these used 43 vCPU-hours."]}}